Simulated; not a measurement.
{"material": "amorphous SiO₂/largely crystalline HfO₂ with an oxide layer of 75% Mg and 25% La", "family": "dipole layers between amorphous silica and largely crystalline hafnia", "design": {"dopant": "La", "codopant": "Mg", "share": 75}, "added_cations_1e14_per_cm2": {"La": 1.81, "Mg": 5.44}, "method": "Learned potentials made this structure. NEP89 quenched the two films, and PET-MAD relaxed them, and then, with every mass set to 25 u, melted the middle of the stack at 5000 K, held it at 3200 K for 4.5 ps, cooled it to 1400 K in 9 ps and then to 100 K, and relaxed it. r²SCAN in our DFT code at 500 eV (PAW, Γ point, dipole correction) then relaxed it for up to 12 steps, towards 0.12 eV/Å. Atoms tagged 0 stayed where the potentials put them, and those tagged 2 moved as one body. The undoped stacks' and crystalline oxides' values were calculated beforehand in our DFT code, with the same PAW files. A threshold shift is the vacuum step of a blank, which is the same stack with a layer of HfO₂, less this stack's.", "check_against_measurements": {"summary": "This method missed its check against measured shifts twice. At first, against the stack with no layer, only three of La, Al, Y, Mg and Sc had the right sign, where four were asked. The blank was brought in after that, and Ti, Ta, Sr and three lanthanides were tried, the last with Y standing in for them in the melt. Differences between layers were then 0.32 V off (root mean square), where 0.25 was allowed and predicting no change gives 0.44. Against the blank, ten of the 11 shifts were too negative, and two of the three measured as positive weren't reproduced. The most negative shift was about twice the largest reported for it, and for the four new elements with negative measured shifts, differences were no better than predicting none. So the check supports a large change's direction, and not its size. Most measured doses are unknown, and two values are inferred from abstracts. The other elements, and the gap, thickness and energy, are unchecked.", "properties": {"threshold shift": {"bar": "missed, with differences between layers 0.32 V off, where 0.25 was allowed and predicting no change gives 0.44, and two of three measured positive shifts not reproduced", "least_change_taken_as_resolved": "0.75 V"}}}, "limits": "There is no silicon channel, gate metal or fixed charge, and the layer was put at the interface by hand. The potentials have no explicit long-range electrostatics. PET-MAD's energies favour large dipoles more than r²SCAN's do, so it probably exaggerates differences between layers. The slab's free faces can set its gap. The melt's height is fixed by an assumed volume for each oxide, which the added thickness mostly repeats.", "zero_of_the_shifts": "The blank only adds HfO₂ to HfO₂, which should shift nothing, yet its vacuum step lies 0.26 ± 0.05 V from that of the stack with no layer, for an unknown cause. So the zero of these shifts is unsure by about that much, and those from the blank were mostly more negative than the measured ones.", "cells": 127, "threshold_shift_V": {"mean": -0.414, "standard_error": 0.083}, "added_thickness_angstrom": {"mean": 1.834, "standard_error": 0.023}, "slab_gap_r2SCAN_plus_HSE06_opening_eV": {"mean": 4.878, "standard_error": 0.048}, "energy_per_cation_from_crystalline_oxide_eV": {"mean": -0.135, "standard_error": 0.031}, "single_cells_shifts_V": [0.35, -2.11, 0.1, 1.41, -0.96, 0.58, -0.03, -0.29, -0.48, -0.95, -1.67, -2.09, 0.06, -2.09, -0.33, 0.64, -1.81, -2.04, -2.5, -1.39, -1.17, -0.88, -0.61, -0.84, -0.28, -0.11, -0.29, 0.21, -0.73, 0.35, 0.03, -1.33, 0.22, -0.38, 1.45, -1.0, -1.09, -0.53, -0.36, -0.63, 0.27, 0.13, -0.69, -0.46, -0.23, 1.96, 0.89, -0.68, -0.77, 0.33, -0.54, -0.25, 0.13, 0.47, 0.94, -0.47, -1.77, 0.22, 0.38, 0.01, -0.74, -0.38, -0.34, 0.55, -2.38, -1.0, -1.16, -1.99, -1.01, 0.43, 0.66, 0.75, 0.21, -0.45, -1.38, 0.23, -0.72, -0.48, -0.71, 0.15, -2.19, 0.75, -0.94, -0.19, 1.46, -0.5, -0.56, -0.45, -0.38, -1.18, 0.42, -0.08, 0.76, 1.05, -2.17, -2.91, -0.85, -0.12, 1.04, -1.39, -1.48, 0.85, -0.46, -0.12, -1.08, -2.32, 0.13, -0.39, -1.05, 0.85, 0.24, -0.78, -0.24, -0.83, -1.98, -0.77, -1.41, -0.54, -0.11, -0.48, 0.99, 1.65, -0.69, -0.21, -0.52, 0.16, -0.12], "report": "Means over 127 cells, each ± its standard error. Of its oxygens, 52% also bind Si and 57% Hf. Its depths have a standard deviation of 1.8 Å.\nMg: effective coordination number 4.1, with Mg–O bonds of 2.01 Å. Of its oxygens, 58% also bind Si and 53% Hf. Its depths have a standard deviation of 2.1 Å.\nAgainst the stack with no layer, Si–O–Si bridges change by −3.4 ± 0.2 a cell, and oxygens on just one Si by +7.0 ± 0.3. Against the blank, whose HfO₂ itself opens about two bridges, they change by −1.4 ± 0.2 and +2.9 ± 0.3.\nThickness added to the stack with no layer: +1.83 ± 0.02 Å. The melt was held 1.90 Å taller, by an assumed 26.1 Å³ for each added cation with its oxygen, so this thickness mostly repeats an input.\nGap of the whole slab: 4.88 ± 0.05 eV, against 5.10 in the blank. It is r²SCAN's mean of 3.84 eV, plus the 1.04 eV that HSE06 adds in 4 of the cells.\nIn r²SCAN the highest filled state lies 94% on O, with 25% in the two unmelted outer layers. In r²SCAN the lowest empty state lies 44% on O, 42% on Hf, 6% on La, 5% on Si, with 64% in the two unmelted outer layers. A state's shares are as our DFT code divides it among the atoms, and another division would give other shares.\nEnergy to take in a cation from La₂O₃ (space group 164, relaxed in r²SCAN in VASP) and MgO (space group 225, relaxed in r²SCAN in VASP): −0.14 ± 0.03 eV. It includes what the fast quench leaves in the glass.\nr²SCAN's root mean square force on the melted atoms was 0.19 eV/Å before it relaxed them. The largest force left in a cell has a median of 0.10 eV/Å, and is at most 4.19.", "run_times": ["melt and quench of 2 cells with the learned potential PET-MAD, 64 runs (161 atoms): 1,964 to 5,217 s each on 4 vCPUs (AMD EPYC, Intel Xeon).", "r²SCAN relaxation in our DFT code, 127 runs (161 atoms): 102 to 968 s each on 16 vCPUs (AMD EPYC, Intel Xeon).", "HSE06 single point in our DFT code, 4 runs (161 atoms): 380 to 702 s each on 16 vCPUs (AMD EPYC, Intel Xeon)."]}